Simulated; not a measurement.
{"formula": "V2O3F2", "space_group": "P-1", "property": "relaxed structure and formation energy", "method": {"name": "r²SCAN+U (U = 1 eV on V)", "program": "dft", "known_error": "On oxides and halides with a U in our tests, it missed measured formation enthalpies by 0.03 eV per atom and volumes by 1% on average. Its competing phases and elements may have used any of our builds. Put on one zero, their energies agreed within 0.13 meV per atom in nine of ten, but about one magnetic run in fifty ended in another state."}, "notes": ["A learned potential took the relaxation's first steps, and DFT finished it. No distortion of lower symmetry was looked for, except any that an order of spins or orbitals brings, so the crystal may be unstable against one.", "The hull is built from a list of measured and predicted phases of these elements, in the same method. Most of those were relaxed by a learned potential and then loosely by DFT, which in a few left the potential's cell as it was.", "The energies of the metals with a U, and of O₂, F₂ and Cl₂, each have a shift that is fitted to measured formation enthalpies.", "In our tests on fluorides of Cr and Co, the method favoured the metal's higher valence by about 0.2 eV per metal atom, which bears on the energy above the hull.", "A label such as V1 counts that element's sites, in the structure's order.", "The formation energy is relative to V's fitted energy, O₂'s fitted energy and F₂'s fitted energy.", "Our list of phases has no other structure of this formula, so none was compared.", "In our tests on six oxides and oxyhalides of Ti or V with one d electron, the gap in r²SCAN with a U was 0.1 to 0.7 eV too narrow in three, but about 0.8 too wide in the three whose measured gaps are only 0.1 to 0.2 eV.", "r²SCAN+U can choose the wrong magnetic order, or give one to a crystal that really has none.", "A U can give moments to a compound with one d electron that really has none, as it does the metal SrVO₃, and VO₂, whose ions really pair."], "caution": "Some of these results are doubtful; see the notes after them.", "values": {"formation_energy_eV_per_atom": -2.657, "energy_above_hull_meV_per_atom": 45, "band_gap_eV": 0.69, "gap_is_direct": false, "least_direct_gap_eV": 0.82, "density_g_per_cm3": 4.16, "volume_Å3_per_atom": 10.72, "magnetic_order": "ferromagnetic", "kind_of_order_is_decided_in_this_method": true, "net_moment_μB_per_formula_unit": 2.0, "dimensions_of_bonding": 3, "is_polar": false, "nearest_neighbours_Å": {"V–O": 1.67, "V–F": 1.91}, "neighbours": {"V1": "4 O at 1.73 to 2.01 Å and 2 F at 1.96 and 2.03 Å [VO₄F₂ octahedron, uneven bonds, angles 80 to 99°]", "V2": "4 O (1 at 1.67, 2 at 1.93 to 1.96 and 1 at 2.30 Å) and 2 F at 1.91 and 1.97 Å [VO₄F₂ octahedron, uneven bonds, angles 81 to 102°]", "O1": "2 V at 1.67 and 1.89 Å (137° apart)", "O2": "3 V (1 at 1.73, 1 at 2.01 and 1 at 2.30 Å, the nearest two 96° apart)", "O3": "3 V (1 at 1.87, 1 at 1.93 and 1 at 1.96 Å)", "F1 and F2": "2 V at 1.91 to 2.03 Å (132° apart)"}, "shortest_distances_of_other_pairs_Å": {"V–V": 2.79}, "lowest_mixture_of_other_formulas": [{"formula": "VOF2", "space_group": "Cc", "share_of_atoms": 0.571, "formation_energy_eV_per_atom": -2.88, "structure_is_from": "our own calculations"}, {"formula": "VO2", "space_group": "P2_1/c", "share_of_atoms": 0.429, "formation_energy_eV_per_atom": -2.465, "structure_is_from": "our own calculations"}], "energy_above_that_mixture_meV_per_atom": 45}, "structure": {"cell": {"a": 4.717, "b": 5.377, "c": 6.569, "alpha": 103.1, "beta": 111.49, "gamma": 90.98}, "sites": [["V", "2i", 0.0954, 0.2179, 0.1808], ["V", "2i", 0.3432, 0.3136, 0.7814], ["O", "2i", 0.0304, 0.4656, 0.7068], ["O", "2i", 0.2106, 0.8669, 0.0773], ["O", "2i", 0.3732, 0.3784, 0.0944], ["F", "2i", 0.1722, 0.9639, 0.7035], ["F", "2i", 0.3885, 0.2403, 0.4878]], "relaxed_in": "r²SCAN+U (U = 1 eV on V)", "before_relaxation": {"source": "a calculated one from the Materials Project", "space_group": "P-1", "cell": {"a": 5.102, "b": 5.671, "c": 6.708, "alpha": 103.84, "beta": 108.6, "gamma": 97.42}, "sites": [["V", "2i", 0.0863, 0.2133, 0.1793], ["V", "2i", 0.3063, 0.3393, 0.7763], ["O", "2i", 0.0279, 0.4768, 0.7122], ["O", "2i", 0.1857, 0.8876, 0.0758], ["O", "2i", 0.3673, 0.389, 0.09], ["F", "2i", 0.1759, 0.9808, 0.7057], ["F", "2i", 0.3577, 0.2612, 0.4858]]}}, "notes_on_the_results": {"notes": ["Through its 4 O and 2 F, each V shares an edge with 1 V, and corners with 7 V (V–O/F–V 123 to 137°).", "Occupations of the d shells' natural orbitals, out of 1 for each spin, with U = 1 eV on V: V1, majority 0.92, 0.35, 0.31, 0.27, 0.22 and minority 0.30, 0.26, 0.19, 0.16, 0.11; V2, majority 0.97, 0.36, 0.35, 0.25 × 2 and minority 0.29, 0.23, 0.18, 0.17, 0.08.", "The electrons with a U may settle in several states, and this is the lowest that a search found in this cell.", "The band gap is indirect, from the zone-boundary point k = (0.5, 0, 0) to a point near k = (0.15, 0.29, −0.21). Both edges of the gap belong to the majority spin. The least direct gap within one spin lies at a point near k = (0.17, 0.28, −0.2). Here k is in the reciprocal axes of the conventional cell."]}, "run_times": {"relaxation_and_ground_state": ["The learned potential PET-OMat, first guess at the structure, which DFT may not use (14 atoms): 15 s on 4 vCPUs (Intel Xeon).", "r²SCAN+U single point, 5 runs (14 atoms): from 12 s (36 k-points, spin-polarised, light settings) to 16 s (60 k-points, spin-polarised) on 4 vCPUs (AMD EPYC), summing to 70 s.", "r²SCAN+U single point, 43 runs (spin-polarised): from 10 s (14 atoms, 128 k-points, light settings) to 40 s (28 atoms, 144 k-points) on 16 vCPUs (AMD EPYC), summing to 12 min.", "r²SCAN+U search for the lowest filling of the orbitals, 2 runs (14 atoms, 18 k-points, spin-polarised, light settings): 11 to 24 s each on 4 vCPUs (AMD EPYC).", "r²SCAN+U relaxation, 6 runs (spin-polarised): from 13 s (28 atoms, 36 k-points, 2 steps) to 34 s (28 atoms, 30 k-points, 11 steps) on 16 vCPUs (AMD EPYC), summing to 2.4 min.", "r²SCAN+U single point with band energies, 3 runs (14 atoms, 288 k-points, spin-polarised): from 16 s (bands at 15 k-points) to 29 s (bands at 436 k-points) on 16 vCPUs (AMD EPYC), summing to 63 s.", "Together these used 4.3 vCPU-hours."]}}